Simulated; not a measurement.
{"formula": "FePd", "space_group": "P4/mmm", "property": "phonon-limited electrical resistivity", "method": {"name": "Harmonic phonons and their coupling to each spin's electrons by linear response in PBEsol, without spin–orbit coupling, and then the Boltzmann equation with the spins held in the ground state's order, whose result our own script scales to the converged plasma energies", "program": "dft", "known_error": "It leaves out magnons and disorder of the spins, and in our tests it gave 0.24 to 0.79 times the measured resistivities of seven magnets that are ordered at 300 K, and Fe's current a polarisation of 21%, against 77% measured in a film (arXiv:2412.20531)."}, "notes": ["The mesh of phonons stands for a supercell 13 Å wide.", "The current is shared between the spins by Ziman's formula, as if only phonons scattered, and no collision flipped a spin.", "Magnons and disorder of the spins are left out. They add to the resistivity and mix the two spins' currents, the more so the nearer the ordering temperature is, which isn't calculated here.", "A magnet's phonons are interpolated plainly, with no correction from the mesh for the Fermi surface, which can put λ a fifth or more off.", "These numbers are for spins that are held in order, which can itself make directions differ. If the real crystal orders only below 300 K, or not at all, then at 300 K its current isn't polarised, and any disordered moments may scatter more than the phonons do.", "It's in PBEsol since the DFT code's linear response in r²SCAN doesn't take magnets.", "The remaining notes are on the crystal's structure and ground state.", "r²SCAN puts the magnetic metals Cr, Fe and Co too low in energy beside many of their compounds, so one that has been made can seem unstable, most of all where that element is among its competing phases.", "r²SCAN can give a metal moments that are too large, or that the real one lacks, and can choose the wrong order."], "caution": "Some of these results are doubtful; see the notes after them.", "values": {"resistivity_300K_microohm_cm": 2.3, "current_weighted_mean_free_path_300K_nm": 71, "currents_spin_polarisation_towards_the_majority_percent": 88, "largest_size_of_that_polarisation_along_any_direction_percent": 90, "carriers_by_spin": {"majority": {"plasma_energy_eV": 5.3, "states_at_fermi_level_per_eV_per_atom": 0.13, "electron_phonon_coupling_lambda": 0.068, "transport_electron_phonon_coupling": 0.063}, "minority": {"plasma_energy_eV": 3.7, "states_at_fermi_level_per_eV_per_atom": 0.48, "electron_phonon_coupling_lambda": 0.46, "transport_electron_phonon_coupling": 0.5}}}, "structure": {"cell": {"a": 2.706, "c": 3.738}, "sites": [["Fe", "1a", 0, 0, 0], ["Pd", "1d", 0.5, 0.5, 0.5]], "relaxed_in": "r²SCAN", "starting_structure": "a calculated one from the Materials Project"}, "measured": ["The measured Curie temperature is 757 K (quoted by Stellhorn et al., arXiv:2604.02824, 2026)."], "ground_state": {"method": "r²SCAN", "program": "dft", "energy_above_hull_meV_per_atom": 3, "magnetic_order": "ferromagnetic"}, "notes_on_the_results": {"notes": ["The values aren't for the structure given, but for the one to which it relaxes again in PBEsol, where its volume is 3.7% smaller. The moments within its atoms' spheres are 9% smaller than the ground state's, and its net moment is 3.25 μB per formula unit, against the ground state's 3.49.", "Any mean free path isn't scaled to the converged plasma energies, and its convergence wasn't checked. With an eighth of the points on the mesh for the Fermi surface, the resistivity differs by 6%. For any spin that carries much of the current, the full mesh's density of states is within 3% of the converged one. The phonons' own mesh wasn't refined."]}, "run_times": {"this_property": ["PBEsol single point (2 atoms, 294 k-points, spin-polarised): 2 s on 4 vCPUs (AMD EPYC).", "PBEsol relaxation, 2 runs (2 atoms, spin-polarised, 5 steps): 51 s (3,042 k-points) and 76 s (7,776 k-points) on 4 vCPUs (Intel Xeon).", "PBEsol DFPT electron–phonon coupling with its ground state and Boltzmann resistivity (2 atoms, 1,728 k-points, 64-point q-mesh, 32,768-point fine k- and q-mesh, spin-polarised): 16 min on 16 vCPUs (AMD EPYC).", "Together these used 4.5 vCPU-hours."]}}